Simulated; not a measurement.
{"formula": "Mg3Ag2Sn", "space_group": "P4/mmm", "property": "Bader charges", "method": {"name": "r²SCAN, with Bader's analysis of the density", "program": "our DFT code", "known_error": "In our tests on over 100 crystals, our DFT code's and VASP's mean charges of an element differed by 0.01 e in the median, and by about 0.3 e at most, in perchlorates, where our DFT code's match a calculation with all the electrons."}, "notes": ["A Bader charge is not an oxidation state: in a salt it's usually smaller, and in an alloy it also counts how the atoms share the space.", "Our own script averages the atoms' charges, and gives any maximum of the density on a bond between two like atoms of a non-metal or metalloid to those atoms.", "Electrons between the atoms, as in an electride, count as an atom's unless the density has a maximum there.", "The values leave out spin–orbit coupling."], "values": {"mean_charges_e": {"Mg": 1.53, "Ag": -1.68, "Sn": -1.23}, "mean_basin_volumes_Å3": {"Mg": 6.8, "Ag": 31.1, "Sn": 36.9}}, "structure": {"cell": {"a": 3.283, "c": 11.079}, "sites": [["Mg", "1a", 0, 0, 0], ["Mg", "2g", 0, 0, 0.3012], ["Ag", "2h", 0.5, 0.5, 0.1479], ["Sn", "1d", 0.5, 0.5, 0.5]], "relaxed_in": "r²SCAN", "starting_structure": "a calculated one from the Alexandria database"}, "ground_state": {"method": "r²SCAN", "program": "our DFT code", "energy_above_hull_meV_per_atom": 55, "magnetic_order": "none"}, "run_times": {"this_property": ["Our DFT code, r²SCAN single point with Bader charges (6 atoms, 726 k-points): 12 s on 4 vCPUs (AMD EPYC)."]}}